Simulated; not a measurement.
{"formula": "YAlCO", "space_group": "P6_3mc", "property": "relaxed structure and formation energy", "method": {"name": "r²SCAN", "program": "dft", "known_error": "On compounds other than oxides and halides in our tests, it missed measured formation enthalpies by 0.06 eV per atom and volumes by 1.6% on average. Its competing phases and elements may have used any of our builds. Put on one zero, their energies agreed within 0.13 meV per atom in nine of ten, but about one magnetic run in fifty ended in another state."}, "notes": ["A learned potential took the relaxation's first steps, and DFT finished it. No distortion of lower symmetry was looked for, except any that an order of spins or orbitals brings, so the crystal may be unstable against one.", "The hull is built from a list of measured and predicted phases of these elements, in the same method. Most of those were relaxed by a learned potential and then loosely by DFT, which in a few left the potential's cell as it was.", "In our tests the cohesive energies of 22 transition metals missed by 0.4 eV per atom on average, and a compound carries its elements' errors in proportion.", "Our list of phases has no other structure of this formula, so none was compared.", "The gap in r²SCAN is typically 20 to 30% too narrow, by our tests."], "values": {"formation_energy_eV_per_atom": -1.842, "energy_above_hull_meV_per_atom": 23, "cohesive_energy_eV_per_atom": 6.38, "band_gap_eV": 1.67, "gap_is_direct": false, "least_direct_gap_eV": 2.49, "density_g_per_cm3": 4.46, "volume_Å3_per_atom": 13.38, "magnetic_order": "none", "dimensions_of_bonding": 3, "is_polar": true, "nearest_neighbours_Å": {"Al–O": 1.8, "Al–C": 2.12, "Y–O": 2.28}, "neighbours": {"Y": "3 O at 2.28 Å, 3 C at 2.53 Å and 3 Al at 3.04 Å [YO₃C₃ octahedron, angles 86 to 98°]", "Al": "1 O at 1.80 Å, 3 C at 2.12 Å and 3 Y at 3.04 Å [AlOC₃ tetrahedron]", "C": "3 Al at 2.12 Å and 3 Y at 2.53 Å", "O": "1 Al at 1.80 Å and 3 Y at 2.28 Å"}, "shortest_distances_of_other_pairs_Å": {"Y–Y": 3.44, "Al–Al": 3.44}, "lowest_mixture_of_other_formulas": [{"formula": "YAl3C3", "space_group": "P6_3mc", "share_of_atoms": 0.583, "formation_energy_eV_per_atom": -0.433, "structure_is_from": "the Materials Project"}, {"formula": "Y2O3", "space_group": "Ia-3", "share_of_atoms": 0.417, "formation_energy_eV_per_atom": -3.871, "structure_is_from": "the Materials Project"}], "energy_above_that_mixture_meV_per_atom": 23}, "structure": {"cell": {"a": 3.44, "c": 10.445}, "sites": [["Y", "2b", "1/3", "2/3", 0], ["Al", "2a", 0, 0, 0.2208], ["C", "2b", "1/3", "2/3", 0.65], ["O", "2a", 0, 0, 0.3929]], "relaxed_in": "r²SCAN", "before_relaxation": {"source": "a calculated one, made by putting other elements into a structure from the Materials Project or the Crystallography Open Database and relaxing it with the learned potential PET-OMat", "space_group": "P6_3mc", "cell": {"a": 3.45, "c": 10.5}, "sites": [["Y", "2b", "1/3", "2/3", 0], ["Al", "2a", 0, 0, 0.2194], ["C", "2b", "1/3", "2/3", 0.648], ["O", "2a", 0, 0, 0.3923]]}}, "notes_on_the_results": {"notes": ["Through its 3 C and 3 O, Y shares edges with 6 Y and 3 Al, and corners with 6 Al. Through its 3 C and 1 O, Al shares edges with 3 Y, and corners with 6 Y and 6 Al (Al–C–Al 108°).", "The formation energy is relative to hcp Y (ferromagnetic in r²SCAN, unlike the real metal; the moments lower that metal by about 40 meV per Y atom), fcc Al, graphite and O₂ molecules.", "No moments survive from a start with parallel spins.", "The band gap is indirect, from Γ to M. The least direct gap lies at a point near k = (0.46, 0, 0). Here k is in the reciprocal axes of the conventional cell."]}, "run_times": {"relaxation_and_ground_state": ["r²SCAN single point, 2 runs (8 atoms): 6 s (147 k-points, spin-polarised) and 6 s (484 k-points) on 4 vCPUs.", "r²SCAN relaxation (8 atoms, 147 k-points, 6 steps): 9 s on 4 vCPUs (AMD EPYC).", "r²SCAN single point with band energies, 3 runs (8 atoms, 147 k-points): from 3 s (bands at 8 k-points) to 11 s (bands at 58 k-points) on 4 vCPUs, summing to 19 s.", "Together these used 2.7 vCPU-minutes."]}}